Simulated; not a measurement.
{"formula": "Rb2Cd2PdBr8", "space_group": "C2/m", "property": "band gap", "method": {"name": "HSE06, without phonons or spin–orbit coupling, but for the values that name the coupling", "program": "dft", "known_error": "In our tests on nine compounds of Pd, Pt or Ir without moments, none an oxide, fluoride or chloride, HSE06 missed the measured gap by 0.3 eV on average, either way."}, "notes": ["HSE06's band edges were sought on its k-mesh, at points where the ground state's bands lie at or near their edges, and where its own levels pointed to a narrower gap. So a place that symmetry doesn't fix is usually taken from those bands, and is only rough.", "Coordinates of k are in the reciprocal axes of the conventional cell."], "values": {"band_gap_eV": 2.86, "gap_type": "indirect, but nearly direct", "valence_top_at": "zone-boundary point k = (0.5, 0.5, 0)", "conduction_bottom_at": "near k = (0.01, 0.51, −0.04)", "least_direct_gap_eV": 2.88, "least_direct_gap_at": "zone-boundary point k = (0.5, 0.5, 0)", "band_gap_with_spin_orbit_eV": 2.81}, "structure": {"cell": {"a": 12.174, "b": 7.009, "c": 9.574, "beta": 107}, "sites": [["Rb", "4i", 0.3905, 0, 0.1747], ["Cd", "4i", 0.1293, 0, 0.4064], ["Pd", "2a", 0, 0, 0], ["Br", "4i", 0.0957, 0, 0.6878], ["Br", "4i", 0.3496, 0, 0.5071], ["Br", "8j", 0.1279, 0.2402, 0.1485]], "relaxed_in": "r²SCAN+rVV10", "starting_structure": "a calculated one from the Open Quantum Materials Database"}, "ground_state": {"method": "r²SCAN+rVV10", "program": "dft", "energy_above_hull_meV_per_atom": 36, "band_gap_eV": 1.78, "magnetic_order": "none"}, "notes_on_the_results": {"notes": ["At their nearest, the two edges' k-points lie 0.27 Å⁻¹ apart.", "The gap with spin–orbit coupling is HSE06's, less the 0.05 eV that the coupling takes from the gap in r²SCAN on this structure."]}, "run_times": {"this_property": ["HSE06 single point with band energies (13 atoms, 30 k-points, bands at 7 k-points): 21 s on 16 vCPUs (AMD EPYC).", "r²SCAN single point, 2 runs (13 atoms): 18 s (30 k-points) and 33 s (108 k-points) on 4 vCPUs (Intel Xeon).", "r²SCAN single point with band energies, 2 runs (13 atoms, 30 k-points): 8 s (bands at 49 k-points) and 24 s (bands at 74 k-points) on 16 vCPUs (Intel Xeon).", "r²SCAN single point with band energies (13 atoms, 30 k-points, bands at 15 k-points): 22 s on 4 vCPUs (Intel Xeon).", "r²SCAN+SOC single point with band energies (13 atoms, 30 k-points, with a search for the band edges over many further k-points): 21 s on 16 vCPUs (Intel Xeon).", "Together these used 25 vCPU-minutes.", "Of these, the runs added for a study of the band edges with spin–orbit coupling (methods run: r²SCAN, r²SCAN+SOC) used 19 vCPU-minutes.", "A calculation may also rest on runs that weren't added for it."]}}